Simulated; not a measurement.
{"film": "amorphous In–Ga–Zn oxide (In:Ga:Zn = 1:1:2)", "defect": "an oxygen vacancy", "method": "Plane-wave PAW DFT in VASP 6.6.1, with the potentials In_d, Ga_d_GW, Zn, O and H, at 450 eV, in a periodic amorphous cell of about 72 metal atoms, made self-consistent at the one k-point (¼, ¼, ¼). Each run begins with a rough one in PBEsol, which in a charged cell gives a BRMIX warning, as it starts from neutral atoms. Every run is a single point at a structure that r²SCAN relaxed in our DFT code, in a cell that a learned potential had quenched. A defect's structure is a minimum from a search about one site. It needn't be the lowest there, nor its charge the stable one. The cell has one defect for about 100 O, and a uniform background cancels any charge. Its O are matched to the perfect film's by the least movement, which also names any vacant site, and a distance from the defect is from the nearest of that site and its H. r²SCAN and LAK are meta-GGAs, and HSE06 is a screened hybrid. A shift is a core electron's binding energy, as XPS sees it, less its element's mean in the perfect cell. An initial-state shift has no hole, and is that of the depth of r²SCAN's 1s level, for the metals too. A shift with the hole comes from the cost in total energy of taking an electron from one atom's O 1s, In 3d, Ga 2p or Zn 2p shell and out of the cell, while the valence electrons relax, without spin, and the atoms and the other core electrons are held. That cost less the 1s level's depth is set against its mean over eight O, or two atoms of that metal, drawn at random from the perfect cell, and the difference is added to the initial-state shift. A defect's cell is aligned with the perfect one on the levels of the half of the atoms that lie furthest from the defect. The atoms described are any hydroxyl's O, the nearest metal to any H on metal and, where electrons are trapped, the nearby metal or pair of metals whose spheres gain most s electrons in r²SCAN. Beside an H, those must also match the metals that hold the electrons in our DFT code. If that leaves no O or no metal, the most changed one is added, which is that within 4 Å whose 1s level the defect moves most, up or down. In, Ga and Zn count as bonded to O within 2.65, 2.35 and 2.5 Å, and to H within 2.45, 2.2 and 2.25, and H to O within 1.3.", "film's_making": "The film is modelled by 8 cubic, periodic and stoichiometric cells of 162 atoms, with no surface and no hydrogen of their own. A learned potential cooled each from a melt, at 30 K/ps from 1,900 to 700 K, at no pressure. Most compositions were cooled more slowly, but those like this one then tend to crystallise. r²SCAN relaxed the cells to zero pressure, though a cube keeps a shear stress of about 1 GPa, and aged them: it put a vacancy (neutral, and +2) or a proton at each O, or a hydride beside each metal atom, relaxed, undid that and relaxed again, and kept any form that was over 0.04 eV lower with no O–O or metal–metal bond. A wider search can still find lower ones. A sputtered or ALD film isn't made so, and its structure may differ.", "known_errors": "An initial-state shift can have the wrong sign beside a defect: in our first 450 or so defects, r²SCAN's hole added 0.4 to 1.0 eV at a hydroxyl, and took 0.3 to 1.0 eV from a metal with trapped electrons, 0.2 ± 0.1 from a hydride's metal and 0.1 ± 0.2 from an O beside a vacancy. Beside a charged defect that was alone, with no free carriers, the shifts would be roughly 0.2 eV higher for each positive charge and lower for each negative one, which can be 100% of them, and that isn't added. The few drawn atoms leave the zero of the shifts with a hole unsure by about 0.04 eV, or 8% of a shift of 0.5 eV. In five defects' cells, a cutoff of 600 eV or four k-points moved r²SCAN's shifts by at most 0.01 eV, or 2% of their mean size. Between gases, such shifts were within about 5% of those of PySCF with all electrons, though each metal had only two or three gases. No larger cell was tried, and no second code has repeated a film.", "lab_check": "Against hydroxyls' measured O 1s shifts in eight crystalline hydroxides and oxyhydroxides, r²SCAN's were 14% (0.16 eV) off on average, mostly too small, which passes our bar of 25%. LAK's and HSE06's were 12% off. In amorphous InGaZnO₄, ZnGa₂O₄ and ZnAl₂O₄, seven separations of O 1s from a metal's line, less the same in that metal's own oxide, were 92% (0.23 eV) off in r²SCAN, which misses that bar, though the sources themselves scatter by 0.1 to 0.3 eV. The shifts of metal–metal bonds in GaSe and InSe had the right sign and were 33% too small, but are too few for a test. No shift at a vacancy or a hydride was checked.", "series": "XPS shifts: oxygen vacancies in amorphous In–Ga–Zn oxide (In:Ga:Zn = 1:1:2)", "cell": {"name": "cell 1, site 132", "atoms_with_no_defect": "In18 Ga18 Zn36 O90", "side_Å": 12.81, "film's_density_g/cm³": 5.67}, "charge": "0", "metals_about_the_vacant_site_in_the_perfect_film": "Ga2Zn", "atoms_within_4_Å_of_the_defect_or_described_below,_by_their_numbers_in_this_cell,_xyz_in_Å": "the vacant site: 0.00 0.00 0.00; Ga 22: 0.88 -1.05 -0.21; Ga 18: 0.22 1.31 -0.44; Zn 64: -1.81 -0.95 0.47; O 101: -0.46 -2.38 -0.16; O 151: 1.58 -1.38 1.55; O 95: -1.49 -0.03 2.16; O 113: 0.11 2.63 0.86; O 123: -1.02 2.02 -1.73; O 158: 1.47 -1.41 -2.02; O 141: 1.84 1.83 -1.28; O 74: -2.90 0.29 -0.60; In 14: 0.59 -0.31 3.04; Zn 51: -2.10 0.31 -2.36; Zn 63: 2.68 0.18 -2.11; In 3: -1.36 2.28 2.30; O 127: 3.52 -0.02 -0.33; Zn 68: -2.74 2.34 -0.73; O 147: 0.20 1.61 3.62", "atoms": [{"line": "O 1s of atom 101", "is": "the most changed O within 4 Å", "neighbours_(and_how_many_O_each_metal_has)": "Ga at 1.89 Å (3 O), Zn at 1.98 Å (4 O), Zn at 2.07 Å (4 O), In at 2.27 Å (6 O)", "from_the_defect_Å": 2.43, "in_the_perfect_film": "Ga at 1.88 Å (5 O), Zn at 1.92 Å (4 O), In at 2.10 Å (5 O)", "moved_from_there_Å": 0.49, "initial-state_shift_in_r²SCAN_eV": 0.45, "of_which_the_change_from_the_perfect_film_eV": 0.75, "shift_with_the_hole_eV": {"r²SCAN": 0.24, "LAK": 0.24, "HSE06": 0.25}}, {"line": "Ga 2p of atom 22", "is": "a metal with a share of the trapped electrons", "neighbours": "O at 1.89, 1.92 and 1.93 Å; nearest metal Ga at 2.47 Å", "from_the_defect_Å": 1.39, "in_the_perfect_film": "O at 1.85, 1.88, 1.95, 1.96 and 2.01 Å; nearest metal Zn at 2.80 Å", "moved_from_there_Å": 0.49, "s_electrons_gained_in_r²SCAN": 0.12, "initial-state_shift_in_r²SCAN_eV": 0.57, "of_which_the_change_from_the_perfect_film_eV": 0.78, "shift_with_the_hole_eV": {"r²SCAN": 0.11, "LAK": 0.11, "HSE06": 0.11}}, {"line": "Ga 2p of atom 18", "is": "a metal with a share of the trapped electrons", "neighbours": "O at 1.85, 1.90 and 1.93 Å; nearest metal Ga at 2.47 Å", "from_the_defect_Å": 1.4, "in_the_perfect_film": "O at 1.79, 1.81, 1.86 and 1.87 Å; nearest metal In at 2.81 Å", "moved_from_there_Å": 0.41, "s_electrons_gained_in_r²SCAN": 0.07, "initial-state_shift_in_r²SCAN_eV": 0.09, "of_which_the_change_from_the_perfect_film_eV": 0.38, "shift_with_the_hole_eV": {"r²SCAN": -0.45, "LAK": -0.48, "HSE06": -0.49}}], "other_atoms_within_4_Å": {"columns": "the atom (and its neighbours), its distance from the defect in Å, its initial-state shift in r²SCAN, and the change in that from the perfect film, in eV", "rows": ["Zn 64 (4 O) 2.10 0.30 0.40", "O 151 (InGa2) 2.61 0.40 0.48", "O 95 (In2Zn2) 2.63 0.04 0.22", "O 113 (InGaZn) 2.77 -0.31 0.03", "O 123 (InGaZn2, was InGaZn) 2.85 0.06 0.25", "O 158 (GaZn3) 2.87 0.47 0.55", "O 141 (InGaZn2) 2.89 -0.17 -0.43", "O 74 (InZn3) 2.98 -0.10 -0.20", "In 14 (5 O) 3.11 0.14 0.10", "Zn 51 (4 O, was 3 O) 3.18 0.17 -0.63", "Zn 63 (4 O) 3.42 -0.04 -0.02", "In 3 (6 O) 3.51 -0.26 0.02", "O 127 (GaZn2, was Ga2Zn) 3.53 -0.43 -0.20", "Zn 68 (4 O) 3.68 -0.06 0.06", "O 147 (In2Zn2) 3.97 -0.18 0.04"]}, "initial-state_shifts_in_r²SCAN_of_the_cell's_89_O": {"mean_change_from_the_perfect_film_of_the_10_within_4_Å_eV": 0.15, "greatest_eV": {"here": 0.86, "at_the_same_sites_in_the_perfect_film": 0.79}, "number_over_+0.8_eV": {"here": 1, "at_the_same_sites_in_the_perfect_film": 0}}, "mean_seconds_for_one_hole_on_16_vCPUs,_with_the_last_two_starting_from_r²SCAN's_orbitals": {"the start in PBEsol": 240, "r²SCAN": 385, "LAK": 487, "HSE06": 2503}, "run_times": ["r²SCAN ground state, with core levels and field gradients, in VASP, 2 runs (161 to 162 atoms): 504 to 581 s each on 16 vCPUs (AMD EPYC, Intel Xeon).", "single points with a core hole in r²SCAN, then LAK, then HSE06, in VASP, 3 runs (161 atoms): 3,278 to 4,258 s each on 16 vCPUs (AMD EPYC, Intel Xeon).", "LAK ground state, with core levels and field gradients, in VASP (161 atoms): 657 s on 16 vCPUs (Intel Xeon).", "HSE06 ground state, with core levels and field gradients, in VASP (161 atoms): 2,789 s on 16 vCPUs (Intel Xeon)."]}